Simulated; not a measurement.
{"formula": "Co2MnGa", "space_group": "Fm-3m", "property": "plasma frequency and Fermi velocity", "method": {"name": "r²SCAN", "program": "The DFT code and BoltzTraP2 26.3.1", "known_error": "In our tests on 28 metals, its plasma frequencies missed the measured ones by 13% in the median and were mostly too high, most of all in the magnets Fe and FeSn, at 1.7 and 2.6 times the measured."}, "notes": ["BoltzTraP2 interpolated the bands from 145 irreducible k-points. The sums over the Fermi surface are at 300 K, without spin–orbit coupling. The plasma frequency is Drude's, unscreened. All electrons are taken to have one mean free path λ, which isn't calculated. Correlations that make electrons heavier are left out.", "These are the figures of the magnetic order that is given, and can change much with that order.", "The remaining notes are on the crystal's structure and ground state.", "r²SCAN can give a metal moments that are too large, or that the real one lacks, and can choose the wrong order."], "structure": {"cell": {"a": 5.677}, "sites": [["Co", "8c", 0.25, 0.25, 0.25], ["Mn", "4a", 0, 0, 0], ["Ga", "4b", 0.5, 0.5, 0.5]], "relaxed_in": "r²SCAN", "starting_structure": "a calculated one from the Materials Project"}, "values": {"plasma_frequency_eV": 3.16, "rms_fermi_velocity_1e5_m_per_s": 2.79, "resistivity_times_mean_free_path_1e-16_ohm_m2": 15.7, "spin_polarisation_of_current_percent": 36}, "ground_state": {"method": "r²SCAN", "program": "dft", "energy_above_hull_meV_per_atom": 0, "magnetic_order": "ferromagnetic"}, "notes_on_the_results": {"notes": ["The mean plasma frequency is 2.61 eV for the majority spin and 1.79 eV for the minority spin, which add in squares. In these sums the two spins have 0.33 and 0.23 states per eV and atom, with root-mean-square velocities of 2.98 and 2.48 × 10⁵ m/s. With one relaxation time, the current's spin polarisation is 36%, in favour of the majority spin."]}, "run_times": {"this_property": ["r²SCAN single point with band energies, 3 runs (4 atoms, 6,912 k-points, spin-polarised): from 69 s (bands at 320 k-points) to 86 s (bands at 145 k-points) on 4 vCPUs (Intel Xeon), summing to 3.8 min.", "BoltzTraP2, band interpolation and Boltzmann transport, 2 runs (4 atoms, 9 bands): 21 s (72 irreducible k-points) and 22 s (145 irreducible k-points) on 4 vCPUs (AMD EPYC).", "Together these used 18 vCPU-minutes."]}}